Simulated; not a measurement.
{"material": "amorphous SiO₂/largely crystalline HfO₂ with an oxide layer of 75% In and 25% V", "family": "dipole layers between amorphous silica and largely crystalline hafnia", "design": {"dopant": "In", "codopant": "V", "share": 25}, "added_cations_1e14_per_cm2": {"In": 5.44, "V": 1.81}, "method": "Learned potentials made this structure. NEP89 quenched the two films, and PET-MAD relaxed them, and then, with every mass set to 25 u, melted the middle of the stack at 5000 K, held it at 3200 K for 4.5 ps, cooled it to 1400 K in 9 ps and then to 100 K, and relaxed it. r²SCAN at 500 eV (PAW, Γ point, dipole correction) then relaxed it for up to 12 steps, towards 0.12 eV/Å. Atoms tagged 0 stayed where the potentials put them, and those tagged 2 moved as one body. The undoped stacks' and crystalline oxides' values were calculated beforehand in the DFT code, with the same PAW files. A threshold shift is the vacuum step of a blank, which is the same stack with a layer of HfO₂, less this stack's.", "check_against_measurements": "This method missed its check: for six elements, differences between mean shifts were 0.32 V off, where 0.25 was allowed and predicting no change gives 0.44. That supports a large change's direction, and not its size. The other quantities are unchecked. No measured shift was compared for In. No measured shift was compared for V.", "limits": "There is no silicon channel, gate metal or fixed charge, and the layer was put at the interface by hand. The potentials have no explicit long-range electrostatics. PET-MAD's energies favour large dipoles more than r²SCAN's do, so it probably exaggerates differences between layers. The slab's free faces can set its gap. The melt's height is fixed by an assumed volume for each oxide, which the added thickness mostly repeats.", "note": "This is one small glass. Its step scatters from glass to glass by 0.6 to 1.2 V, depending on the layer, so only the mean of many is a prediction. A state's shares are as the DFT code divides it among the atoms, and another division would give other shares.", "zero_of_the_shifts": "The blank only adds HfO₂ to HfO₂, which should shift nothing, yet its vacuum step lies 0.26 ± 0.05 V from that of the stack with no layer, for an unknown cause. So the zero of these shifts is unsure by about that much, and those from the blank were mostly more negative than the measured ones. This layer's mean shift is negative from the blank and positive from the stack with no layer, so the calculation doesn't show which way it moves a threshold.", "threshold_shift_of_all_cells_V": {"mean": -0.093, "standard_error": 0.066, "cells": 123, "mean_from_the_stack_with_no_layer": 0.174}, "r2SCAN": {"vacuum_step_hafnia_less_silica_eV": -0.372, "slab_gap_eV": 2.439, "highest_filled_state_shares": {"Si": 0.0, "O": 0.96, "Hf": 0.04, "In": 0.0, "V": 0.0}, "lowest_empty_state_shares": {"Si": 0.01, "O": 0.28, "Hf": 0.03, "In": 0.02, "V": 0.66}, "threshold_shift_V": -1.101, "largest_force_left_eV_per_angstrom": 0.107, "dopants": {"In": {"effective_coordination_number": 4.48, "oxygen_bond_angstrom": 2.107, "share_of_its_oxygens_on_Si": 0.32, "share_of_its_oxygens_on_Hf": 0.45}, "V": {"effective_coordination_number": 3.78, "oxygen_bond_angstrom": 1.7, "share_of_its_oxygens_on_Si": 0.25, "share_of_its_oxygens_on_Hf": 0.25}}, "Si_O_Si_bridges": 44, "oxygens_on_one_Si": 8, "O_O_bonds": 0}, "structure_from_the_learned_potentials": {"cell_angstrom": [10.5, 10.5, 29.0], "elements": "Si Si O O O O O Si O O Si O O O Si O O O Si O O Si Si O O O O Si O O O O Si O Si O Si O Si O O O O O Si O Si Si Si O O Si Si O O O O O O Si O O O O O Si O Si Si O Si O O O O Hf O Hf Hf Hf O O O O O O Hf Hf Hf O O O Hf Hf Hf O O O O O Hf O O O O Hf Hf O O Hf O Hf O O O Hf Hf O O O Hf Hf O O Hf O Hf Hf O Hf O Hf O O O O O O O O O O O O O O In O O O O V In O O In O O In V O In O O O In", "tags": "0001110101000000110010010001101100011110110111111000000001011011000101102221221221121121121221121121222211112222121212121211112221221111111122221111111111111111111111", "positions_angstrom": [[7.484, 8.54, 6.105], [7.099, 0.85, 6.094], [1.597, 6.34, 5.763], [5.966, 0.563, 12.005], [5.626, 3.77, 11.851], [8.335, 10.028, 11.359], [4.735, 9.194, 8.772], [0.897, 8.639, 13.616], [6.748, 2.186, 5.227], [0.171, 0.639, 10.902], [2.865, 2.581, 6.23], [6.34, 3.605, 7.338], [8.898, 7.745, 6.152], [1.711, 3.65, 5.793], [1.023, 4.974, 6.404], [5.766, 0.5, 6.993], [4.649, 6.228, 11.385], [8.129, 4.531, 11.795], [5.43, 6.338, 5.869], [4.28, 2.982, 5.59], [7.686, 2.146, 11.029], [6.027, 9.98, 8.244], [9.657, 0.68, 7.924], [7.282, 2.8, 13.605], [5.428, 6.012, 7.484], [2.886, 7.628, 7.72], [1.308, 4.886, 8.006], [5.088, 4.83, 10.737], [1.538, 6.435, 10.221], [9.919, 5.189, 6.212], [6.698, 0.274, 9.462], [9.989, 4.968, 9.956], [6.574, 5.019, 8.12], [10.076, 2.051, 8.718], [5.82, 3.424, 5.797], [1.784, 2.613, 10.058], [7.162, 0.626, 10.949], [5.287, 5.41, 15.789], [1.491, 7.866, 10.963], [6.456, 7.503, 5.439], [3.991, 1.312, 10.285], [10.252, 2.956, 11.517], [7.07, 8.876, 7.653], [1.815, 7.744, 12.55], [7.138, 3.284, 12.11], [6.352, 4.974, 9.695], [9.694, 4.547, 11.484], [4.326, 0.578, 11.771], [9.735, 9.833, 10.537], [3.097, 2.569, 7.829], [2.08, 8.963, 5.634], [1.762, 10.338, 6.464], [2.645, 7.499, 6.115], [8.332, 1.097, 7.114], [2.472, 10.2, 7.908], [7.482, 9.965, 5.293], [10.321, 6.966, 8.163], [1.095, 10.152, 13.206], [4.007, 6.961, 5.426], [0.571, 5.833, 9.092], [4.007, 9.522, 11.988], [2.395, 1.121, 5.709], [9.44, 9.972, 8.965], [3.95, 4.006, 9.895], [0.201, 0.15, 6.793], [9.241, 6.435, 7.042], [7.943, 5.784, 7.733], [0.299, 2.109, 10.182], [3.154, 8.936, 8.642], [2.444, 8.805, 10.072], [3.29, 2.589, 9.47], [5.884, 4.93, 5.141], [5.589, 4.131, 21.843], [5.592, 7.631, 21.836], [8.117, 0.638, 22.037], [2.517, 7.598, 19.372], [8.114, 7.636, 22.034], [4.333, 0.631, 23.42], [5.454, 0.357, 19.758], [9.582, 4.133, 23.432], [2.863, 7.628, 22.027], [1.435, 8.397, 15.215], [1.605, 9.315, 20.123], [0.342, 0.644, 21.838], [9.071, 4.192, 19.227], [1.64, 5.867, 20.226], [4.334, 4.129, 23.425], [5.429, 4.448, 19.783], [3.451, 1.468, 14.908], [5.623, 2.383, 23.8], [6.773, 0.731, 18.234], [0.338, 4.131, 21.849], [9.583, 7.634, 23.421], [7.48, 1.692, 15.218], [0.446, 4.317, 19.706], [3.183, 2.377, 23.854], [9.305, 1.437, 19.608], [6.782, 5.878, 20.19], [0.374, 9.386, 23.783], [8.647, 2.293, 16.755], [1.751, 9.382, 22.316], [0.341, 7.63, 21.838], [2.867, 0.634, 22.029], [3.184, 9.379, 23.841], [9.554, 9.461, 18.184], [0.212, 0.126, 19.33], [4.974, 3.785, 16.699], [3.928, 1.155, 18.911], [8.433, 5.889, 23.853], [9.586, 0.635, 23.423], [5.594, 0.641, 21.841], [1.747, 2.381, 22.328], [4.021, 7.625, 14.662], [5.622, 9.382, 23.787], [3.158, 2.826, 16.38], [6.999, 5.884, 22.325], [2.568, 2.408, 18.387], [8.114, 4.134, 22.046], [3.94, 3.93, 18.528], [3.184, 5.884, 23.851], [5.789, 7.629, 19.657], [7.001, 9.386, 22.324], [1.006, 7.254, 18.197], [6.462, 3.95, 18.045], [7.99, 2.596, 18.749], [6.475, 2.474, 20.196], [4.332, 7.628, 23.415], [1.746, 5.878, 22.328], [8.436, 9.385, 23.852], [7.639, 9.494, 17.621], [0.373, 5.886, 23.799], [6.999, 2.385, 22.33], [4.347, 9.049, 19.659], [1.436, 1.799, 14.822], [6.942, 9.332, 20.061], [7.192, 10.262, 15.775], [4.271, 6.295, 19.579], [1.097, 1.04, 17.782], [6.437, 7.86, 17.708], [1.559, 2.598, 20.15], [8.435, 2.384, 23.859], [5.622, 5.883, 23.792], [0.375, 2.381, 23.802], [2.863, 4.13, 22.043], [8.848, 0.652, 14.03], [6.581, 7.924, 13.837], [8.216, 9.148, 14.168], [1.006, 3.808, 17.842], [8.167, 5.526, 14.719], [9.899, 8.089, 13.711], [9.867, 3.356, 14.537], [9.728, 5.096, 14.373], [4.83, 7.795, 12.687], [3.703, 1.499, 12.951], [3.316, 7.937, 17.316], [6.693, 6.834, 15.685], [8.467, 8.045, 16.119], [10.463, 8.46, 10.871], [0.091, 1.444, 13.285], [3.175, 8.52, 15.778], [0.2, 5.782, 15.537], [10.391, 7.592, 16.632], [10.387, 5.356, 12.686], [3.648, 10.179, 15.676], [5.477, 2.167, 15.527], [0.244, 2.582, 16.371]]}, "structure_after_r2SCAN": {"cell_angstrom": [10.5, 10.5, 29.0], "elements": "Si Si O O O O O Si O O Si O O O Si O O O Si O O Si Si O O O O Si O O O O Si O Si O Si O Si O O O O O Si O Si Si Si O O Si Si O O O O O O Si O O O O O Si O Si Si O Si O O O O Hf O Hf Hf Hf O O O O O O Hf Hf Hf O O O Hf Hf Hf O O O O O Hf O O O O Hf Hf O O Hf O Hf O O O Hf Hf O O O Hf Hf O O Hf O Hf Hf O Hf O Hf O O O O O O O O O O O O O O In O O O O V In O O In O O In V O In O O O In", "tags": "0001110101000000110010010001101100011110110111111000000001011011000101102221221221121121121221121121222211112222121212121211112221221111111122221111111111111111111111", "positions_angstrom": [[7.484, 8.54, 6.105], [7.099, 0.85, 6.094], [1.597, 6.34, 5.763], [5.96, 0.578, 12.001], [5.615, 3.797, 11.841], [8.335, 10.055, 11.354], [4.735, 9.194, 8.772], [0.896, 8.66, 13.562], [6.748, 2.186, 5.227], [0.164, 0.65, 10.87], [2.865, 2.581, 6.23], [6.34, 3.605, 7.338], [8.898, 7.745, 6.152], [1.711, 3.65, 5.793], [1.023, 4.974, 6.404], [5.766, 0.5, 6.993], [4.618, 6.246, 11.322], [8.121, 4.551, 11.772], [5.43, 6.338, 5.869], [4.28, 2.982, 5.59], [7.655, 2.171, 10.988], [6.027, 9.98, 8.244], [9.657, 0.68, 7.924], [7.29, 2.798, 13.564], [5.428, 6.012, 7.484], [2.886, 7.628, 7.72], [1.308, 4.886, 8.006], [5.074, 4.841, 10.716], [1.526, 6.426, 10.214], [9.919, 5.189, 6.212], [6.698, 0.268, 9.46], [9.959, 4.968, 9.91], [6.574, 5.019, 8.12], [10.076, 2.051, 8.718], [5.82, 3.424, 5.797], [1.798, 2.604, 10.058], [7.153, 0.644, 10.943], [5.242, 5.437, 15.606], [1.476, 7.859, 10.947], [6.456, 7.503, 5.439], [4.026, 1.32, 10.231], [10.24, 2.978, 11.476], [7.07, 8.876, 7.653], [1.823, 7.745, 12.524], [7.129, 3.307, 12.084], [6.351, 4.969, 9.688], [9.681, 4.563, 11.445], [4.322, 0.599, 11.725], [9.732, 9.841, 10.529], [3.097, 2.569, 7.829], [2.08, 8.963, 5.634], [1.762, 10.338, 6.464], [2.645, 7.499, 6.115], [8.332, 1.097, 7.114], [2.472, 10.2, 7.908], [7.482, 9.965, 5.293], [10.321, 6.966, 8.163], [1.064, 10.152, 13.082], [4.007, 6.961, 5.426], [0.563, 5.83, 9.085], [4.005, 9.544, 11.915], [2.395, 1.121, 5.709], [9.431, 9.972, 8.957], [3.945, 4.014, 9.871], [0.201, 0.15, 6.793], [9.241, 6.435, 7.042], [7.943, 5.784, 7.733], [0.308, 2.121, 10.17], [3.154, 8.936, 8.642], [2.428, 8.793, 10.056], [3.299, 2.594, 9.458], [5.884, 4.93, 5.141], [5.485, 4.137, 21.669], [5.487, 7.637, 21.662], [8.013, 0.644, 21.863], [2.438, 7.613, 19.263], [8.01, 7.642, 21.86], [4.228, 0.637, 23.246], [5.379, 0.391, 19.576], [9.478, 4.139, 23.258], [2.758, 7.634, 21.853], [1.459, 8.472, 15.148], [1.52, 9.347, 19.969], [0.238, 0.65, 21.665], [8.965, 4.242, 19.053], [1.538, 5.866, 20.06], [4.23, 4.135, 23.252], [5.345, 4.465, 19.623], [3.404, 1.502, 14.82], [5.518, 2.389, 23.626], [6.713, 0.771, 18.052], [0.234, 4.137, 21.675], [9.479, 7.64, 23.247], [7.372, 1.655, 15.168], [0.334, 4.324, 19.554], [3.079, 2.383, 23.681], [9.219, 1.496, 19.454], [6.681, 5.895, 20.023], [0.27, 9.392, 23.609], [8.577, 2.329, 16.612], [1.647, 9.388, 22.142], [0.236, 7.636, 21.664], [2.762, 0.64, 21.856], [3.08, 9.385, 23.667], [9.519, 9.512, 18.055], [0.155, 0.206, 19.225], [4.866, 3.849, 16.552], [3.888, 1.195, 18.681], [8.329, 5.895, 23.68], [9.482, 0.641, 23.25], [5.489, 0.647, 21.667], [1.643, 2.387, 22.155], [4.039, 7.669, 14.584], [5.518, 9.388, 23.614], [3.056, 2.891, 16.232], [6.895, 5.89, 22.152], [2.497, 2.449, 18.238], [8.01, 4.14, 21.872], [3.833, 3.985, 18.386], [3.08, 5.89, 23.678], [5.692, 7.641, 19.482], [6.897, 9.392, 22.15], [0.986, 7.294, 18.047], [6.358, 3.962, 17.879], [7.904, 2.638, 18.588], [6.388, 2.486, 20.029], [4.227, 7.634, 23.242], [1.642, 5.884, 22.154], [8.331, 9.391, 23.678], [7.582, 9.495, 17.555], [0.269, 5.892, 23.626], [6.894, 2.391, 22.157], [4.282, 9.094, 19.536], [1.387, 1.722, 14.761], [6.888, 9.347, 19.819], [7.09, 10.23, 15.669], [4.18, 6.322, 19.413], [1.029, 1.068, 17.642], [6.375, 7.85, 17.55], [1.46, 2.577, 19.985], [8.331, 2.39, 23.686], [5.518, 5.889, 23.618], [0.27, 2.387, 23.629], [2.759, 4.136, 21.869], [8.815, 0.659, 14.006], [6.601, 7.91, 13.693], [8.192, 9.158, 14.088], [0.924, 3.841, 17.702], [8.174, 5.55, 14.65], [9.904, 8.103, 13.69], [9.929, 3.428, 14.417], [9.749, 5.158, 14.3], [4.817, 7.816, 12.619], [3.662, 1.532, 12.864], [3.321, 7.99, 17.228], [6.678, 6.841, 15.567], [8.428, 8.091, 16.034], [10.45, 8.46, 10.852], [0.045, 1.436, 13.234], [3.191, 8.57, 15.698], [0.207, 5.847, 15.463], [10.355, 7.69, 16.52], [10.386, 5.422, 12.598], [3.665, 10.225, 15.59], [5.383, 2.206, 15.422], [0.18, 2.589, 16.254]]}, "run_times": ["melt and quench of 2 cells with the learned potential PET-MAD, 64 runs (166 atoms): 2,128 to 5,548 s each on 4 vCPUs (AMD EPYC, Intel Xeon).", "r²SCAN relaxation, 127 runs (166 atoms): 118 to 1,987 s each on 16 vCPUs (AMD EPYC, Intel Xeon).", "HSE06 single point, 4 runs (166 atoms): 522 to 996 s each on 16 vCPUs (AMD EPYC, Intel Xeon)."]}